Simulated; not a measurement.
{"formula": "Ba2Ti4O9F2", "space_group": "C2/m", "property": "point defect", "of": {"defect": "Cl on O's site", "site": ["O", "2a", 0, 0, 0]}, "method": {"name": "HSE06 supercell at one k-point, with the atoms held where r²SCAN left them after a search in PBEsol, and corrected for its size", "program": "VASP 6.6.1, with our DFT code for the band gap and the permittivities, and pydefect 0.10.1 for the correction"}, "notes": ["Only the nearest neighbours are listed, so longer bonds may be left out.", "In such a compound of Ti, HSE06's gap may be too wide as well as too narrow, and the levels' depths err with it.", "The remaining notes are on the crystal's structure and ground state.", "The gap in r²SCAN is typically 20 to 30% too narrow, by our tests."], "caution": "Some of these results are doubtful; see the notes after them.", "values": {"host_band_gap_eV": 4.11, "stable_charges": [1, 0], "further_charges_may_be_stable": true, "transition_levels": [{"charges": "+1/0", "above_valence_band_eV": 3.71, "below_conduction_band_eV": 0.41}]}, "structure": {"cell": {"a": 14.779, "b": 3.906, "c": 10.372, "beta": 133.64}, "sites": [["Ba", "4i", 0.4267, 0, 0.1461], ["Ti", "4i", 0.1182, 0, 0.5467], ["Ti", "4i", 0.1665, 0, 0.2333], ["O", "2a", 0, 0, 0], ["O", "4i", 0.0618, 0, 0.6602], ["O", "4i", 0.1194, 0, 0.35], ["O", "4i", 0.3045, 0, 0.7565], ["O", "4i", 0.3536, 0, 0.4359], ["F", "4i", 0.2154, 0, 0.0759]], "relaxed_in": "r²SCAN", "starting_structure": "a guess, made by putting other elements into another crystal's structure, and relaxing or resizing it with learned potentials"}, "ground_state": {"method": "r²SCAN", "program": "our DFT code", "energy_above_hull_meV_per_atom": 2, "magnetic_order": "none"}, "notes_on_the_results": {"notes": ["Charges from +1 to −1 were calculated, in a supercell of 85 atoms whose images lie 10.4 Å apart. There, at one mean-value k-point, away from Γ, VASP relaxed nine defect structures with PBEsol, and then, with r²SCAN, the best at each charge that the defect held. A relaxation stops, often at its first step in the second functional, once it is predicted to gain under 4 meV more in the first or 8 meV in the second, and that gain is counted. One that runs out of steps may have up to 50 meV left. The size correction (after Kumagai and Oba) uses a static permittivity of 23 to 61 by axis. Of three sites it is on the one that is lowest at a charge of +1, by 0.07 and 0.49 eV in PBEsol. Its other charges were started only there, and on another site its levels may differ. Of the five sites that O has, only three were calculated.", "VASP then ran HSE06 on two of the defect's structures and on the perfect cell, with the atoms held. Those are the states that were stable in r²SCAN or might become so, and the hybrid hasn't tested any other charge. The valence-band top is the perfect cell's highest level, moved by r²SCAN's step from its k-point to the true top, and the gap of 4.1 eV is HSE06's by our DFT code.", "As the Fermi level rises through the gap, the defect's charge goes from +1 to 0. (+1/0) lies 3.71 eV above the valence-band top and 0.41 eV below the conduction-band bottom. No negative state was found to be stable in the gap (but no starting structure put a second electron into the first one's distortion).", "Counting from the valence-band top, the study from r²SCAN's energies, in the same gap, has (+1/0) at 3.62 eV. That study's energy at a charge of 0 isn't plain r²SCAN's, whose self-interaction tends to spread a carrier. The trapped electron's energy is taken from its orbital, as calculated in the same structure without that carrier.", "At a charge of +1, it has 2 Ti at 2.36 Å, 2 F at 2.74 Å, 2 O at 2.86 Å and 4 Ba at 3.12 Å, where O had 2 Ti at 1.92 Å, 2 F at 2.70 Å, 2 O at 2.73 Å and 4 Ba at 3.09 Å. At a charge of 0, with one unpaired electron and 54% of the atoms' spin on one Ti, it has 2 Ti at 2.35 Å, 2 F at 2.75 Å, 2 O at 2.85 Å and 4 Ba at 3.13 Å, where O had 2 Ti at 1.92 Å, 2 F at 2.70 Å, 2 O at 2.73 Å and 4 Ba at 3.09 Å.", "With self-interaction taken out, the study in r²SCAN traps an electron 0.49 eV from the conduction-band bottom, at a charge of 0. Methods can differ by half an eV or more on such a carrier, even on one structure.", "At a charge of −1 the extra electrons spread widely from each of the search's usual starting structures that settled in PBEsol, whose conduction band lies too low. A DX centre isn't ruled out."], "on_the_method": {"known_error": "Twenty donors' levels were 0.13 eV from measured ones on average, but the eight deeper than 0.1 eV were 0.3 off and the worst 1.2."}}, "run_times": {"this_property": ["Our DFT code, r²SCAN single point (17 atoms, 48 k-points): 12 s on 4 vCPUs (Intel Xeon).", "Our DFT code, HSE06 single point with band energies (17 atoms, 60 k-points, bands at 6 k-points): 3.1 min on 16 vCPUs (Intel Xeon).", "Our DFT code, r²SCAN single point with band energies (17 atoms, 81 k-points, bands at 4 k-points): 19 s on 4 vCPUs (AMD EPYC).", "Our DFT code, r²SCAN DFPT Γ-point phonons, permittivity and Born charges with their ground state (17 atoms, 48 k-points, further k-points of its own for the field's response): 38 s on 16 vCPUs (Intel Xeon).", "pydefect, finite-size charge corrections, 13 runs: 2 to 5 s each on 4 vCPUs, summing to 39 s.", "Its runs, timed or not, include those on the perfect crystal, and the semilocal search for the defect's structures."]}}